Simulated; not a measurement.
{"formula": "AgCuS6", "space_group": "C2/m", "property": "one free layer's structure and bands, and the energy to peel it off the crystal", "method": {"name": "r²SCAN+rVV10", "program": "dft", "known_error": "In our tests its exfoliation energies lay within the wide scatter of measurements for three crystals and 35% under the one measurement for a fourth, and of gapless layers only graphene has been compared, whose work function it put 0.3 eV too low."}, "notes": ["The layer's values leave out spin–orbit coupling.", "The shortest contact between the crystal's layers is S–S.", "The layer was relaxed with about 14 Å of vacuum between its images, keeping its symmetry, and wasn't tested for distortions or unstable vibrations. Its cell is converged to about 0.3% by its stress, with any steps made between relaxations in fixed cells.", "The space group and the ground state are the bulk crystal's, as are the sizes of the errors in the later notes, though their warnings about the method hold for the layer too."], "structure": {"free_layer": {"layer_group_in_its_standard_setting": "p2/m11", "cell": {"a": 3.583, "b": 6.714, "gamma": 90.0}, "columns": ["element", "x", "y", "height_Å"], "atoms": [["Ag", 0.0, 0.0, 0.0], ["Cu", 0.0, 0.5, 0.0], ["S", 0.5, 0.7889, -2.729], ["S", 0.5, 0.0522, -1.772], ["S", 0.5, 0.5637, -1.35], ["S", 0.5, 0.4363, 1.35], ["S", 0.5, 0.9478, 1.772], ["S", 0.5, 0.2111, 2.729]], "relaxed_in": "r²SCAN+rVV10"}, "bulk_crystal": {"cell": {"a": 14.145, "b": 3.583, "c": 6.653, "beta": 96.93}, "sites": [["Ag", "2a", 0, 0, 0], ["Cu", "2c", 0, 0, 0.5], ["S", "4i", 0.3047, 0, 0.7387], ["S", "4i", 0.3738, 0, 0.0216], ["S", "4i", 0.404, 0, 0.5377]], "relaxed_in": "r²SCAN+rVV10", "starting_structure": "a calculated one from the Alexandria database"}}, "values": {"exfoliation_energy_meV_per_Å2": 21.9, "exfoliation_energy_meV_per_atom": 65, "layer_band_gap_eV": 0.0, "layer_states_at_fermi_level_per_eV_per_atom": 0.4, "layer_work_function_eV": 5.19, "layer_magnetic_order": "none", "layer_thickness_between_outermost_nuclei_Å": 5.46, "layer_strain_when_freed_percent": {"least": 0.0, "greatest": 0.9}, "layer_spacing_in_the_crystal_Å": 7.02, "shortest_contact_between_layers_Å": 3.62}, "ground_state": {"method": "r²SCAN+rVV10", "program": "dft", "energy_above_hull_meV_per_atom": 98, "magnetic_order": "none"}, "notes_on_the_results": {"notes": ["The remaining notes are on the crystal's structure and ground state.", "The crystal's relaxation began in space group P-1 with 8 atoms in the primitive cell, and ended within 0.03 Å of the higher symmetry of space group C2/m."]}, "run_times": {"this_property": ["r²SCAN+rVV10 single point, 7 runs (8 atoms): from 7 s (144 k-points, cell with vacuum) to 33 s (1,440 k-points) on 16 vCPUs (AMD EPYC), summing to 2.3 min.", "r²SCAN+rVV10 relaxation in a fixed cell, 4 runs (8 atoms, 144 k-points, cell with vacuum): from 11 s to 16 s (both of those: 6 steps) on 16 vCPUs (AMD EPYC), summing to 56 s.", "r²SCAN+rVV10 single point with band energies (8 atoms, 144 k-points, bands at 148 k-points, cell with vacuum): 12 s on 16 vCPUs (AMD EPYC).", "Together these used 55 vCPU-minutes."]}}